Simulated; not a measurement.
{"formula": "HfAu3Al", "space_group": "Pm-3m", "property": "plasma frequency and Fermi velocity", "method": {"name": "r²SCAN", "program": "The DFT code and BoltzTraP2 26.3.1", "known_error": "In our tests on 28 metals, its plasma frequencies missed the measured ones by 13% in the median and were mostly too high, most of all in the magnets Fe and FeSn, at 1.7 and 2.6 times the measured."}, "notes": ["BoltzTraP2 interpolated the bands from 231 irreducible k-points. The sums over the Fermi surface are at 300 K, without spin–orbit coupling. The plasma frequency is Drude's, unscreened. All electrons are taken to have one mean free path λ, which isn't calculated. Correlations that make electrons heavier are left out."], "values": {"plasma_frequency_eV": 4.55, "rms_fermi_velocity_1e5_m_per_s": 5.52, "resistivity_times_mean_free_path_1e-16_ohm_m2": 13.7}, "structure": {"cell": {"a": 6.451}, "sites": [["Hf", "3c", 0, 0.5, 0.5], ["Au", "1b", 0.5, 0.5, 0.5], ["Au", "8g", 0.2269, 0.2269, 0.2269], ["Al", "3d", 0.5, 0, 0]], "relaxed_in": "r²SCAN", "starting_structure": "a calculated one from the Alexandria database"}, "ground_state": {"method": "r²SCAN", "program": "dft", "energy_above_hull_meV_per_atom": 61, "magnetic_order": "none"}, "notes_on_the_results": {"notes": ["On their own k-mesh, these sums have 0.46 states per eV and atom at the Fermi level."]}, "run_times": {"this_property": ["r²SCAN single point with band energies (15 atoms, 256 k-points, bands at 20 k-points): 28 s on 4 vCPUs (Intel Xeon).", "r²SCAN single point with band energies, 6 runs (15 atoms, 256 k-points): from 14 s (bands at 44 k-points) to 54 s (bands at 320 k-points) on 16 vCPUs (Intel Xeon), summing to 3.4 min.", "BoltzTraP2, band interpolation and Boltzmann transport, 4 runs (15 atoms, 9 bands): from 4 s (20 irreducible k-points) to 10 s (231 irreducible k-points) on 4 vCPUs (AMD EPYC), summing to 31 s.", "Together these used 58 vCPU-minutes."]}}